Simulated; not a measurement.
{"material": "amorphous SiO₂/largely crystalline HfO₂ with an oxide layer of 75% Lu and 25% La", "family": "dipole layers between amorphous silica and largely crystalline hafnia", "design": {"dopant": "La", "codopant": "Lu", "share": 75}, "added_cations_1e14_per_cm2": {"La": 1.81, "Lu": 5.44}, "method": "Learned potentials made this structure. NEP89 quenched the two films, and PET-MAD relaxed them, and then, with every mass set to 25 u, melted the middle of the stack at 5000 K, held it at 3200 K for 4.5 ps, cooled it to 1400 K in 9 ps and then to 100 K, and relaxed it. r²SCAN at 500 eV (PAW, Γ point, dipole correction) then relaxed it for up to 12 steps, towards 0.12 eV/Å. Atoms tagged 0 stayed where the potentials put them, and those tagged 2 moved as one body. The undoped stacks' and crystalline oxides' values were calculated beforehand in the DFT code, with the same PAW files. A threshold shift is the vacuum step of a blank, which is the same stack with a layer of HfO₂, less this stack's.", "check_against_measurements": "This method missed its check: for six elements, differences between mean shifts were 0.32 V off, where 0.25 was allowed and predicting no change gives 0.44. That supports a large change's direction, and not its size. The other quantities are unchecked. No measured shift was compared for Lu.", "limits": "There is no silicon channel, gate metal or fixed charge, and the layer was put at the interface by hand. The potentials have no explicit long-range electrostatics. PET-MAD's energies favour large dipoles more than r²SCAN's do, so it probably exaggerates differences between layers. The slab's free faces can set its gap. The melt's height is fixed by an assumed volume for each oxide, which the added thickness mostly repeats.", "note": "This is one small glass. Its step scatters from glass to glass by 0.6 to 1.2 V, depending on the layer, so only the mean of many is a prediction. A state's shares are as the DFT code divides it among the atoms, and another division would give other shares.", "zero_of_the_shifts": "The blank only adds HfO₂ to HfO₂, which should shift nothing, yet its vacuum step lies 0.26 ± 0.05 V from that of the stack with no layer, for an unknown cause. So the zero of these shifts is unsure by about that much, and those from the blank were mostly more negative than the measured ones.", "threshold_shift_of_all_cells_V": {"mean": -0.294, "standard_error": 0.073, "cells": 128, "mean_from_the_stack_with_no_layer": -0.029}, "r2SCAN": {"vacuum_step_hafnia_less_silica_eV": -1.118, "slab_gap_eV": 3.82, "highest_filled_state_shares": {"Si": 0.0, "O": 0.92, "Hf": 0.04, "Lu": 0.04, "La": 0.0}, "lowest_empty_state_shares": {"Si": 0.0, "O": 0.39, "Hf": 0.6, "Lu": 0.01, "La": 0.01}, "threshold_shift_V": -0.814, "largest_force_left_eV_per_angstrom": 0.071, "dopants": {"La": {"effective_coordination_number": 4.77, "oxygen_bond_angstrom": 2.393, "share_of_its_oxygens_on_Si": 0.3, "share_of_its_oxygens_on_Hf": 0.7}, "Lu": {"effective_coordination_number": 4.85, "oxygen_bond_angstrom": 2.174, "share_of_its_oxygens_on_Si": 0.5, "share_of_its_oxygens_on_Hf": 0.65}}, "Si_O_Si_bridges": 41, "oxygens_on_one_Si": 14, "O_O_bonds": 0}, "structure_from_the_learned_potentials": {"cell_angstrom": [10.5, 10.5, 29.0], "elements": "Si O O O O Si Si O O O Si O Si O O Si Si O Si Si O O O O O O O Si O O Si O O O O O O O Si O Si Si O O Si O Si O O O O Si O O O O Si O O O Si O O Si O O Si O O Si Si Si O Hf Hf O O O O O O O O Hf O Hf O O O O O Hf O Hf O Hf O O O O O Hf Hf O O Hf Hf O O O O O Hf Hf O O O O Hf Hf O O O O Hf Hf O O O O Hf Hf O O Hf Hf O Hf Hf O O O Hf O Lu Lu O O La O O O O Lu O O O La Lu Lu O Lu O O", "tags": "00000101101101110010101010110010110000110110010101101101111000011010010022122212111111222121212112212111221211122211112212211211122222211221221111111111111111111111", "positions_angstrom": [[2.89, 8.423, 5.654], [7.888, 6.806, 6.003], [8.286, 2.009, 6.981], [9.665, 8.575, 5.507], [4.387, 8.602, 5.079], [6.631, 0.496, 14.002], [6.776, 9.222, 8.536], [4.125, 3.406, 9.736], [3.343, 5.102, 18.272], [8.072, 8.752, 7.672], [10.1, 0.38, 12.164], [0.047, 6.308, 10.243], [1.938, 3.24, 6.722], [6.838, 10.365, 9.668], [2.352, 5.194, 10.376], [9.367, 5.374, 9.714], [1.843, 8.073, 8.196], [3.144, 2.26, 6.242], [8.173, 8.769, 12.781], [1.388, 6.0, 6.196], [2.635, 2.448, 13.196], [4.971, 0.527, 5.489], [9.023, 9.711, 11.813], [1.742, 9.541, 5.297], [6.221, 2.217, 10.418], [8.966, 5.626, 8.191], [8.063, 5.797, 10.607], [8.961, 6.406, 14.367], [0.643, 9.047, 7.654], [0.4, 2.81, 6.417], [10.459, 2.277, 9.857], [2.182, 4.626, 5.959], [5.672, 5.864, 11.265], [7.642, 5.524, 14.088], [7.006, 9.18, 5.244], [5.868, 2.868, 5.934], [1.496, 6.551, 7.728], [10.315, 5.756, 5.899], [3.411, 3.422, 14.165], [6.491, 7.802, 9.39], [8.16, 8.385, 6.078], [5.981, 0.621, 10.858], [2.986, 5.006, 14.254], [10.125, 0.452, 6.027], [8.85, 5.644, 6.567], [9.808, 3.776, 9.756], [0.329, 9.528, 6.117], [4.428, 0.298, 10.861], [4.987, 1.571, 7.993], [6.566, 0.62, 12.355], [2.088, 7.91, 9.762], [9.874, 1.693, 6.998], [9.893, 0.975, 13.613], [5.019, 3.376, 13.812], [2.157, 7.042, 5.219], [7.052, 8.004, 11.911], [6.759, 6.909, 10.727], [1.591, 2.506, 10.417], [0.781, 8.447, 15.385], [5.635, 9.435, 7.409], [4.702, 1.822, 6.4], [6.578, 3.609, 8.295], [3.113, 8.473, 7.272], [1.583, 6.633, 10.682], [9.715, 1.56, 11.056], [1.97, 3.516, 8.306], [2.548, 3.752, 9.761], [10.328, 1.296, 8.483], [8.047, 4.34, 6.103], [5.453, 2.72, 9.077], [7.188, 3.207, 6.825], [5.518, 9.542, 5.796], [3.499, 2.009, 22.093], [10.498, 0.538, 23.486], [2.321, 8.348, 16.687], [6.994, 2.008, 22.098], [5.243, 4.496, 23.863], [5.249, 6.937, 23.914], [0.59, 3.307, 18.037], [5.25, 9.745, 23.859], [1.286, 0.739, 19.143], [3.344, 7.968, 18.423], [10.142, 0.486, 16.547], [0.183, 4.63, 16.475], [1.786, 3.277, 20.328], [10.36, 7.067, 19.645], [10.495, 4.536, 21.906], [10.493, 7.26, 22.101], [0.003, 9.788, 21.902], [7.771, 9.336, 17.278], [1.751, 9.743, 23.857], [10.413, 10.106, 19.774], [3.496, 4.537, 21.907], [3.415, 6.621, 19.803], [10.496, 2.011, 22.1], [6.841, 6.196, 20.245], [10.073, 5.632, 18.244], [3.496, 7.258, 22.103], [8.744, 4.496, 23.862], [8.882, 5.823, 20.37], [7.001, 7.256, 22.095], [3.656, 5.396, 16.24], [9.542, 9.102, 16.403], [1.421, 8.57, 20.298], [1.75, 1.684, 23.909], [3.499, 0.538, 23.484], [3.64, 3.552, 19.546], [8.742, 6.94, 23.921], [5.29, 0.528, 14.854], [6.835, 2.451, 17.683], [8.762, 3.052, 20.187], [3.502, 9.782, 21.903], [6.997, 5.79, 23.49], [8.745, 3.126, 22.388], [5.032, 5.392, 20.009], [8.738, 7.121, 15.835], [3.434, 3.114, 15.807], [1.502, 5.958, 20.066], [6.995, 0.54, 23.489], [8.746, 8.376, 22.386], [8.84, 8.434, 20.263], [1.744, 4.492, 23.862], [8.75, 9.749, 23.854], [5.377, 2.797, 20.294], [10.435, 4.133, 19.717], [1.746, 8.374, 22.386], [8.526, 0.343, 19.494], [5.56, 4.825, 16.301], [10.499, 8.634, 18.148], [5.244, 1.689, 23.916], [5.245, 3.128, 22.388], [5.249, 8.374, 22.387], [1.74, 6.935, 23.915], [6.997, 9.786, 21.905], [10.492, 5.788, 23.491], [7.078, 1.889, 19.47], [3.556, 2.079, 18.307], [1.747, 3.126, 22.386], [3.493, 5.788, 23.493], [5.491, 8.008, 20.272], [8.744, 1.689, 23.915], [6.998, 4.534, 21.907], [7.191, 9.171, 19.106], [5.893, 0.174, 19.221], [5.594, 2.429, 15.942], [7.438, 5.613, 16.723], [2.734, 10.22, 16.995], [8.78, 4.069, 16.258], [6.603, 4.207, 12.484], [7.343, 1.888, 14.55], [7.581, 9.605, 14.089], [0.747, 2.97, 15.531], [7.136, 6.917, 18.456], [2.697, 1.022, 11.755], [9.196, 7.643, 13.343], [1.082, 10.359, 11.851], [3.599, 7.348, 15.55], [3.526, 10.345, 19.302], [9.368, 2.019, 15.303], [1.62, 6.737, 14.164], [1.647, 6.073, 16.444], [1.688, 1.676, 17.052], [1.77, 7.046, 12.172], [10.347, 5.566, 14.426]]}, "structure_after_r2SCAN": {"cell_angstrom": [10.5, 10.5, 29.0], "elements": "Si O O O O Si Si O O O Si O Si O O Si Si O Si Si O O O O O O O Si O O Si O O O O O O O Si O Si Si O O Si O Si O O O O Si O O O O Si O O O Si O O Si O O Si O O Si Si Si O Hf Hf O O O O O O O O Hf O Hf O O O O O Hf O Hf O Hf O O O O O Hf Hf O O Hf Hf O O O O O Hf Hf O O O O Hf Hf O O O O Hf Hf O O O O Hf Hf O O Hf Hf O Hf Hf O O O Hf O Lu Lu O O La O O O O Lu O O O La Lu Lu O Lu O O", "tags": "00000101101101110010101010110010110000110110010101101101111000011010010022122212111111222121212112212111221211122211112212211211122222211221221111111111111111111111", "positions_angstrom": [[2.89, 8.423, 5.654], [7.888, 6.806, 6.003], [8.286, 2.009, 6.981], [9.665, 8.575, 5.507], [4.387, 8.602, 5.079], [6.822, 0.194, 13.938], [6.776, 9.222, 8.536], [4.115, 3.305, 9.773], [3.693, 4.512, 18.254], [8.072, 8.752, 7.672], [10.179, 0.126, 11.928], [0.065, 6.244, 10.263], [1.938, 3.24, 6.722], [6.961, 10.385, 9.616], [2.385, 5.16, 10.357], [9.378, 5.329, 9.706], [1.843, 8.073, 8.196], [3.144, 2.26, 6.242], [8.342, 8.479, 12.706], [1.388, 6.0, 6.196], [2.83, 2.049, 13.168], [4.971, 0.527, 5.489], [9.131, 9.409, 11.662], [1.742, 9.541, 5.297], [6.26, 2.176, 10.424], [8.966, 5.626, 8.191], [8.051, 5.725, 10.558], [9.24, 6.049, 14.243], [0.643, 9.047, 7.654], [0.4, 2.81, 6.417], [10.437, 2.228, 9.876], [2.182, 4.626, 5.959], [5.651, 5.76, 11.155], [7.933, 5.144, 13.967], [7.006, 9.18, 5.244], [5.868, 2.868, 5.934], [1.496, 6.551, 7.728], [10.315, 5.756, 5.899], [3.678, 2.982, 14.115], [6.475, 7.809, 9.401], [8.16, 8.385, 6.078], [6.094, 0.555, 10.837], [3.262, 4.568, 14.191], [10.125, 0.452, 6.027], [8.85, 5.644, 6.567], [9.783, 3.726, 9.772], [0.329, 9.528, 6.117], [4.557, 0.181, 10.753], [4.987, 1.571, 7.993], [6.707, 0.436, 12.307], [2.099, 7.864, 9.758], [9.874, 1.693, 6.998], [10.175, 0.577, 13.444], [5.261, 2.954, 13.702], [2.157, 7.042, 5.219], [7.106, 7.8, 11.929], [6.745, 6.825, 10.676], [1.568, 2.486, 10.425], [1.062, 7.917, 15.396], [5.635, 9.435, 7.409], [4.702, 1.822, 6.4], [6.578, 3.609, 8.295], [3.113, 8.473, 7.272], [1.604, 6.587, 10.681], [9.668, 1.437, 11.022], [1.97, 3.516, 8.306], [2.544, 3.707, 9.767], [10.328, 1.296, 8.483], [8.047, 4.34, 6.103], [5.471, 2.691, 9.092], [7.188, 3.207, 6.825], [5.518, 9.542, 5.796], [3.811, 1.284, 22.08], [10.81, -0.186, 23.473], [2.562, 7.774, 16.745], [7.306, 1.284, 22.084], [5.555, 3.771, 23.85], [5.561, 6.212, 23.901], [0.858, 2.748, 17.989], [5.562, 9.021, 23.846], [1.537, 0.12, 19.149], [3.68, 7.374, 18.42], [10.397, -0.04, 16.466], [0.469, 4.092, 16.426], [2.076, 2.614, 20.313], [10.679, 6.42, 19.609], [10.807, 3.812, 21.893], [10.805, 6.535, 22.088], [0.316, 9.063, 21.889], [8.094, 8.699, 17.346], [2.063, 9.018, 23.844], [10.711, 9.458, 19.802], [3.808, 3.812, 21.894], [3.737, 6.009, 19.776], [10.808, 1.286, 22.087], [7.168, 5.488, 20.232], [10.337, 5.049, 18.196], [3.809, 6.533, 22.09], [9.056, 3.771, 23.848], [9.223, 5.126, 20.36], [7.313, 6.531, 22.082], [3.934, 4.885, 16.228], [9.849, 8.56, 16.428], [1.746, 7.895, 20.284], [2.063, 0.96, 23.896], [3.811, -0.186, 23.471], [3.93, 2.955, 19.544], [9.054, 6.216, 23.908], [5.507, 0.185, 14.828], [7.109, 1.925, 17.729], [9.072, 2.372, 20.185], [3.815, 9.058, 21.889], [7.309, 5.065, 23.477], [9.057, 2.401, 22.375], [5.338, 4.736, 20.036], [8.996, 6.698, 15.738], [3.738, 2.697, 15.76], [1.817, 5.295, 20.02], [7.308, -0.184, 23.476], [9.058, 7.651, 22.372], [9.157, 7.748, 20.252], [2.056, 3.768, 23.849], [9.062, 9.024, 23.841], [5.649, 2.117, 20.284], [10.723, 3.498, 19.711], [2.058, 7.649, 22.372], [8.817, -0.325, 19.542], [5.868, 4.364, 16.234], [10.849, 8.034, 18.126], [5.556, 0.964, 23.903], [5.558, 2.404, 22.375], [5.562, 7.649, 22.374], [2.052, 6.21, 23.902], [7.309, 9.061, 21.892], [10.804, 5.064, 23.478], [7.372, 1.246, 19.475], [3.823, 1.51, 18.27], [2.059, 2.402, 22.373], [3.806, 5.063, 23.48], [5.814, 7.324, 20.268], [9.056, 0.964, 23.902], [7.31, 3.809, 21.894], [7.485, 8.516, 19.156], [6.196, -0.466, 19.227], [5.91, 2.038, 15.945], [7.763, 5.142, 16.631], [2.974, 9.64, 17.039], [9.065, 3.568, 16.141], [6.645, 4.115, 12.374], [7.597, 1.508, 14.556], [7.784, 9.333, 13.997], [1.05, 2.446, 15.492], [7.451, 6.257, 18.464], [2.762, 0.843, 11.549], [9.355, 7.324, 13.238], [1.114, 10.214, 11.346], [3.836, 6.845, 15.54], [3.828, 9.775, 19.3], [9.66, 1.51, 15.199], [1.955, 6.318, 14.122], [1.937, 5.52, 16.468], [1.938, 1.104, 17.053], [1.845, 6.943, 12.185], [10.629, 5.214, 14.339]]}, "run_times": ["melt and quench of 2 cells with the learned potential PET-MAD, 64 runs (164 atoms): 2,063 to 4,478 s each on 4 vCPUs (AMD EPYC, Intel Xeon).", "r²SCAN relaxation, 128 runs (164 atoms): 134 to 1,118 s each on 16 vCPUs (AMD EPYC, Intel Xeon).", "HSE06 single point, 4 runs (164 atoms): 460 to 933 s each on 16 vCPUs (AMD EPYC, Intel Xeon)."]}